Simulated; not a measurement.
{"formula": "MgTiV(PO4)3", "space_group": "Cc", "property": "effective masses", "method": {"name": "r²SCAN+U without spin–orbit coupling or phonons, as the bare bands' conductivity masses, averaged over each edge's carriers at 300 K", "program": "The DFT code and BoltzTraP2 26.3.1"}, "notes": ["A carrier's mass is the harmonic mean over directions.", "The distance to the next band is the least at one k-point, among the states within 0.1 eV of the edge.", "A density-of-states mass is that of one band with both spins which would hold as many carriers.", "The moments are held in their order, which a real crystal may have lost at 300 K. Another order, even of nearly the same energy, can halve or double a heavy mass.", "Values are capped at 50 mₑ. A heavier mass is only rough, and the interpolation's noise can make it far too light.", "These masses can depend strongly on the U, and with the same U two codes differed by a quarter in one of our tests. Real carriers in such a crystal may hop as small polarons, which are left out.", "Coordinates of k are in the reciprocal axes of the conventional cell.", "The remaining notes are on the crystal's structure and ground state.", "The crystal's structure is within 0.1 Å of space group R3c.", "In our tests on oxides, the gap in r²SCAN with a U missed measured ones by 0.5 eV on average, and was about as often too wide as too narrow.", "r²SCAN+U can choose the wrong magnetic order, or give one to a crystal that really has none.", "With a U, an order of the d orbitals can distort a crystal far more than it really does."], "caution": "Some of these results are doubtful; see the notes after them.", "structure": {"cell": {"a": 14.526, "b": 8.54, "c": 8.464, "beta": 124.4}, "sites": [["Mg", "4a", 0, 0.2494, 0], ["Ti", "4a", 0.1461, 0.25, 0.8552], ["V", "4a", 0.3608, 0.2481, 0.6413], ["P", "4a", 0.1064, 0.3987, 0.456], ["P", "4a", 0.2522, 0.0446, 0.2459], ["P", "4a", 0.4005, 0.3962, 0.0448], ["O", "4a", 0.0186, 0.3261, 0.26], ["O", "4a", 0.086, 0.4223, 0.9439], ["O", "4a", 0.0961, 0.3426, 0.6192], ["O", "4a", 0.1577, 0.1491, 0.0873], ["O", "4a", 0.1939, 0.0609, 0.813], ["O", "4a", 0.2186, 0.3558, 0.4987], ["O", "4a", 0.2852, 0.3482, 0.0002], ["O", "4a", 0.3057, 0.0547, 0.6715], ["O", "4a", 0.3441, 0.1484, 0.4048], ["O", "4a", 0.4131, 0.3376, 0.8914], ["O", "4a", 0.4185, 0.4253, 0.5595], ["O", "4a", 0.486, 0.3227, 0.2439]], "relaxed_in": "r²SCAN+U (U = 1.4 eV on Ti and 1 eV on V)", "starting_structure": "a calculated one from the Materials Project"}, "values": {"electron_mass_mₑ": 34, "electron_masses_by_direction_mₑ": {"at 2° from c": 22, "at 2° from the normal to the bc plane": 42, "along b": "over 50"}, "electron_density_of_states_mass_mₑ": 12, "effective_density_of_conduction_states_at_300_K_per_cm3": 1e+21, "conduction_bottom_at": "near k = (0, 0.65, 0)", "distance_to_the_next_conduction_band_of_its_spin_eV": 0.0, "distance_to_the_conduction_bottom_of_the_other_spin_eV": 0.06, "hole_mass_mₑ": 8.8, "hole_masses_by_direction_mₑ": {"at 12° from c": 6.3, "along b": 6.8, "at 12° from the normal to the bc plane": 30}, "hole_density_of_states_mass_mₑ": 4.3, "effective_density_of_valence_states_at_300_K_per_cm3": 2.2e+20, "valence_top_at": "zone-boundary point k = (1, 0, 0)", "distance_to_the_next_valence_band_of_its_spin_eV": 0.02, "distance_to_the_valence_top_of_the_other_spin_eV": 1.86}, "ground_state": {"method": "r²SCAN+U", "program": "dft", "energy_above_hull_meV_per_atom": 9, "magnetic_order": "ferromagnetic", "kind_of_order_is_decided_in_this_method": false}, "notes_on_the_results": {"notes": ["The conduction band comes within 0.02 eV of its bottom at the zone-boundary point k = (1, 0, 0) too.", "Electrons, whose edge lies at a point near k = (0, 0.65, 0): 21.7 mₑ at 2° from c, 41.6 at 2° from the normal to the bc plane and 53 along b, with a harmonic mean of 33.7. Their band comes within 0.02 eV of that edge at the zone-boundary point k = (1, 0, 0), where the gap counts as direct. Their density-of-states mass, that of one band with both spins which would hold as many carriers as all their valleys do, is 11.9 mₑ. At the edge's own wavevector, the next band of its spin lies 0.07 eV higher. Among the states within 0.1 eV of the edge, that vertical distance falls to zero. The other spin's edge lies about 0.06 eV higher.", "The gap of these bands, 1.35 eV, is well under HSE06's, 2.61, but HSE06 can overstate the gaps of such compounds, so either may be the nearer.", "The remaining notes are on the crystal's structure and ground state.", "The crystal's relaxation began in space group R3c with 36 atoms in the primitive cell, and didn't keep that symmetry.", "The magnetic order is undecided, since the lowest states are too close to rank with confidence.", "The gap depends on the order: in r²SCAN+U and on the same k-points, another state, with opposed spins and no net moment, has a gap that is 0.09 eV wider."], "on_the_method": {"known_error": "We have no test on magnets or on bands as narrow as its electrons' and holes', whose masses depend strongly on the functional and the U, and whose real carriers often hop as small polarons."}}, "run_times": {"this_property": ["r²SCAN+U single point with band energies, 6 runs (36 atoms, 128 k-points, spin-polarised): from 71 s (bands at 1 k-point) to 5.7 min (bands at 320 k-points) on 16 vCPUs (AMD EPYC), summing to 18 min.", "BoltzTraP2, band interpolation and Boltzmann transport (36 atoms, 18 bands, 314 irreducible k-points): 7 s on 4 vCPUs (AMD EPYC).", "Together these used 4.8 vCPU-hours."]}}